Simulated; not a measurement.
{"formula": "YTi2O5", "space_group": "Pmmn", "property": "surface energy and band edges", "of": {"face": "(1 1 1)", "termination": "O, with O at 0.38 Å, O at 0.64 Å and TiO at 0.83 Å beneath it as cut"}, "method": {"name": "r²SCAN on a slab, with HSE06 for the band edges that are marked so", "program": "dft", "known_error": "Magnets with a gap are untested, and on ten faces of other crystals ionisation energies were on average 0.8 eV too low in r²SCAN and 0.4 eV off in HSE06, and up to 1.7 and 1.1 too low."}, "notes": ["The slab was started in the crystal's magnetic order, and no other was tried at the face.", "The band edges given are the crystal's own.", "The surface stress is rough: in our test on one face of a metal, it went from 0.8 to 1.9 N/m with the mesh and the thickness.", "The cut isn't flat, but goes round some atoms.", "The cut breaks 10.9 Y–O (2.31 to 2.44 Å) and 5.4 Ti–O (1.95 to 1.97 Å) bonds per nm², for the two new faces together.", "The slab's atoms weren't shaken in DFT, so any distortion that orders the orbitals at the face may have been missed. In our tests with a U on six faces whose ions have a choice of orbitals, shaking lowered two surface energies, by 12 and 23%.", "The slab is bare and stoichiometric. A learned potential (PET-OMat) chose its cut and starting positions, from which r²SCAN relaxed it, with its middle held. A reconstruction may have been missed.", "The remaining notes are on the crystal's structure and ground state.", "r²SCAN can choose the wrong magnetic order, or give one to a crystal that really has none."], "caution": "Some of these results are doubtful; see the notes after them.", "structure": {"origin_choice": 2, "cell": {"a": 3.519, "b": 11.743, "c": 4.918}, "sites": [["Y", "2a", 0.25, 0.25, 0.1428], ["Ti", "4e", 0.25, 0.5942, 0.4002], ["O", "2b", 0.25, 0.75, 0.5554], ["O", "4e", 0.25, 0.0801, 0.4276], ["O", "4e", 0.25, 0.6353, 0.0545]], "relaxed_in": "r²SCAN", "starting_structure": "a calculated one from the Alexandria database", "slab": {"atoms": 192, "thickness_A": 16.6, "surface_cell": {"a": 12.15, "b": 12.73, "gamma": 71.6}}}, "values": {"surface_energy_J_per_m2": 1.04, "ionisation_energy_eV": 3.12, "electron_affinity_eV": 2.89, "ionisation_energy_hse06_eV": 3.31, "electron_affinity_hse06_eV": 2.59, "work_function_eV": 2.96, "gap_at_face_eV": 0.0, "tensile_surface_stress_averaged_over_directions_N_per_m": 0.5, "outer_atoms_move_out_from_slab_middle_A": {"O": -0.48}}, "ground_state": {"method": "r²SCAN", "program": "dft", "energy_above_hull_meV_per_atom": 74, "magnetic_order": "antiferromagnetic"}, "notes_on_the_results": {"notes": ["The slab has no gap. That may be because its faces have states of their own, but also because its d or f electrons have filled other orbitals than in the crystal, so all its values are doubtful.", "HSE06 was run on a mesh that is coarse for a slab with no gap, so its band edges are less sure.", "In r²SCAN+U (U = 1.4 eV on Ti) the crystal is a metal. Here it's relaxed and cut without the U, which our slabs keep only for closed shells, or for magnets with a clear gap. The slab's d or f electrons may still have settled in other orbitals than the crystal's, which isn't checked directly.", "The remaining notes are on the crystal's structure and ground state.", "In its magnetic order, a distortion strains the crystal by up to 0.5% and shifts atoms by up to 0.05 Å, which is averaged out in the structure that is given.", "In r²SCAN, a gap as narrow as this crystal's is often half the real one, or less."]}, "run_times": {"this_property": ["The learned potential PET-OMat, first guess at the structure, which DFT may not use (32 atoms): 12 s on 4 vCPUs (AMD EPYC).", "The learned potential PET-OMat, screening and relaxations of candidate slabs, 5 runs: from 8 s (at most 96 atoms) to 7.1 min (at most 200 atoms, 6 faces) on 16 vCPUs (AMD EPYC), summing to 17 min.", "r²SCAN relaxation in a fixed cell, 9 runs (spin-polarised, cell with vacuum): from 65 s (32 atoms, 48 k-points, 2 steps) to 34 min (160 atoms, 8 k-points, 16 steps) on 16 vCPUs (AMD EPYC), summing to 78 min.", "r²SCAN relaxation in a fixed cell (160 atoms, 18 k-points, spin-polarised, cell with vacuum, 5 steps): 8.1 min on 32 vCPUs (AMD EPYC).", "r²SCAN single point, 12 runs (spin-polarised): from 19 s (32 atoms, 15 k-points, cell with vacuum) to 16 min (160 atoms, 32 k-points, cell with vacuum) on 16 vCPUs (AMD EPYC), summing to 43 min.", "r²SCAN single point (192 atoms, 25 k-points, spin-polarised, cell with vacuum): 11 min on 32 vCPUs (Intel Xeon).", "r²SCAN single point with band energies, 3 runs (spin-polarised): from 11 s (32 atoms, 24 k-points, bands at 1 k-point) to 4.7 min (64 atoms, 88 k-points, bands at 29 k-points, cell with vacuum) on 16 vCPUs (AMD EPYC), summing to 5.1 min.", "HSE06 single point with band energies, 3 runs (32 atoms, 24 k-points, spin-polarised): from 72 s to 2.2 min (both of those: bands at 6 k-points) on 16 vCPUs (AMD EPYC), summing to 4.9 min.", "PBEsol+U single point, 2 runs (32 atoms, 6 k-points, spin-polarised): 12 to 13 s each on 4 vCPUs (AMD EPYC).", "PBEsol+U search for the lowest filling of the orbitals (32 atoms, 6 k-points, spin-polarised, light settings): 3.5 min on 4 vCPUs (AMD EPYC).", "HSE06 single point (32 atoms, 15 k-points, spin-polarised, cell with vacuum): 8.7 min on 16 vCPUs (AMD EPYC).", "HSE06 single point, 2 runs (spin-polarised, cell with vacuum): 8.7 min (96 atoms, 6 k-points) and 40 min (128 atoms, 4 k-points) on 32 vCPUs.", "Together these used 78 vCPU-hours.", "These runs were for 3 cuts of its faces together."]}}